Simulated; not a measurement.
{"formula": "Cu2CdI4", "space_group": "P-42m", "property": "spin–orbit splittings at the band edges", "method": {"name": "r²SCAN with spin–orbit coupling", "program": "dft", "known_error": "In our tests on 11 semiconductors with no atom heavier than tellurium, r²SCAN's split-off energies were typically 5% under the measured ones (in Carrier and Wei, arXiv:cond-mat/0403409), while its gaps are usually too narrow, and its spin splittings have had only one test against measurement (Sakano et al., arXiv:1205.3005)."}, "notes": ["The bands, and so the gap, were made self-consistent with spin–orbit coupling, with no atom moved.", "The remaining notes are on the crystal's structure and ground state.", "r²SCAN binds monovalent Cu in halides too weakly against divalent Cu and the metal, by 0.3 to 0.5 eV for each Cu atom in our tests against measurement. So it makes the real CuCl, CuBr and CuI unstable, and halides with less Cu too stable.", "r²SCAN+rVV10 puts Cu's and Ag's filled d levels too high, so such a compound's gap is typically 1 to 2 eV too narrow, and can close.", "With spin–orbit coupling a gap in r²SCAN+rVV10 is usually too narrow, so it needn't be nearer the real one than the gap without."], "structure": {"cell": {"a": 6.065, "c": 6.145}, "sites": [["Cu", "2e", 0.5, 0, 0], ["Cd", "1b", 0.5, 0.5, 0.5], ["I", "4n", 0.2325, 0.2325, 0.24]], "relaxed_in": "r²SCAN+rVV10", "starting_structure": "a calculated one from the Open Quantum Materials Database"}, "values": {"r²SCAN_gap_without_the_coupling_eV": 1.58, "r²SCAN_gap_with_the_coupling_eV": 1.43, "valence_top_at": "Γ", "conduction_bottom_at": "Γ", "valence_split_off_energy_eV": 0.38, "valence_spin_splitting_meV": 0, "valence_spin_splitting_coefficient_α_eV_Å": "under 0.05", "conduction_spin_splitting_meV": 0, "conduction_spin_splitting_coefficient_α_eV_Å": 0.07}, "ground_state": {"method": "r²SCAN+rVV10", "program": "dft", "energy_above_hull_meV_per_atom": 32, "magnetic_order": "none"}, "notes_on_the_results": {"notes": ["Without the coupling, the valence edge at Γ has three levels within 5.6 meV. With it, the second pair of levels there lies 20 meV lower than the first, and the third 388 meV lower. That fits one threefold level which the crystal field has split, with a split-off energy of 378 meV, though the levels' orbitals weren't examined.", "Without the coupling, the conduction edge isn't a threefold level that lies clear of the other bands, so it gets no split-off energy.", "Spins at the valence edge: the band's two branches lie within 1 meV of each other. Near Γ they have no splitting that is linear in k, or one with a coefficient under 0.05 eV Å. The fit gives about 0.005, which is too small to be resolved here.", "Spins at the conduction edge: the band's two branches lie within 1 meV of each other. Near Γ they part by 2αk, with a linear coefficient α of 0.07 eV Å across [0 0 1] and next to nothing along it. The spins turn the opposite way to k as k goes round the point, in Dresselhaus's pattern. Their component along any one axis makes up at most 50% of their squared length, with each direction of k weighted by its splitting squared. Rashba's pattern makes up 0% of the spins' squared length, with the same weights."]}, "run_times": {"this_property": ["r²SCAN single point, 2 runs (7 atoms): 12 s (48 k-points) and 20 s (180 k-points) on 4 vCPUs (Intel Xeon).", "r²SCAN single point with band energies, 2 runs (7 atoms, 48 k-points): 10 s (bands at 3 k-points) and 27 s (bands at 54 k-points) on 4 vCPUs (Intel Xeon).", "r²SCAN+SOC single point with band energies (7 atoms, 48 k-points, with a search for the band edges over many further k-points): 18 s on 16 vCPUs (AMD EPYC).", "Together these used 9.4 vCPU-minutes."]}}